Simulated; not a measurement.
{"material": "amorphous SiO₂/largely crystalline HfO₂ with an oxide layer of 75% Nb and 25% Sn", "family": "dipole layers between amorphous silica and largely crystalline hafnia", "design": {"dopant": "Nb", "codopant": "Sn", "share": 25}, "added_cations_1e14_per_cm2": {"Nb": 5.44, "Sn": 1.81}, "method": "Learned potentials made this structure. NEP89 quenched the two films, and PET-MAD relaxed them, and then, with every mass set to 25 u, melted the middle of the stack at 5000 K, held it at 3200 K for 4.5 ps, cooled it to 1400 K in 9 ps and then to 100 K, and relaxed it. r²SCAN in our DFT code at 500 eV (PAW, Γ point, dipole correction) then relaxed it for up to 12 steps, towards 0.12 eV/Å. Atoms tagged 0 stayed where the potentials put them, and those tagged 2 moved as one body. The undoped stacks' and crystalline oxides' values were calculated beforehand in our DFT code, with the same PAW files. A threshold shift is the vacuum step of a blank, which is the same stack with a layer of HfO₂, less this stack's.", "check_against_measurements": {"summary": "This method missed its check against measured shifts twice. At first, against the stack with no layer, only three of La, Al, Y, Mg and Sc had the right sign, where four were asked. The blank was brought in after that, and Ti, Ta, Sr and three lanthanides were tried, the last with Y standing in for them in the melt. Differences between layers were then 0.32 V off (root mean square), where 0.25 was allowed and predicting no change gives 0.44. Against the blank, ten of the 11 shifts were too negative, and two of the three measured as positive weren't reproduced. The most negative shift was about twice the largest reported for it, and for the four new elements with negative measured shifts, differences were no better than predicting none. So the check supports a large change's direction, and not its size. Most measured doses are unknown, and two values are inferred from abstracts. The other elements, and the gap, thickness and energy, are unchecked.", "properties": {"threshold shift": {"bar": "missed, with differences between layers 0.32 V off, where 0.25 was allowed and predicting no change gives 0.44, and two of three measured positive shifts not reproduced", "least_change_taken_as_resolved": "0.75 V"}}}, "limits": "There is no silicon channel, gate metal or fixed charge, and the layer was put at the interface by hand. The potentials have no explicit long-range electrostatics. PET-MAD's energies favour large dipoles more than r²SCAN's do, so it probably exaggerates differences between layers. The slab's free faces can set its gap. The melt's height is fixed by an assumed volume for each oxide, which the added thickness mostly repeats.", "zero_of_the_shifts": "The blank only adds HfO₂ to HfO₂, which should shift nothing, yet its vacuum step lies 0.26 ± 0.05 V from that of the stack with no layer, for an unknown cause. So the zero of these shifts is unsure by about that much, and those from the blank were mostly more negative than the measured ones. This layer's mean shift is negative from the blank and positive from the stack with no layer, so the calculation doesn't show which way it moves a threshold.", "cells": 123, "threshold_shift_V": {"mean": -0.261, "standard_error": 0.077}, "added_thickness_angstrom": {"mean": 3.213, "standard_error": 0.026}, "slab_gap_r2SCAN_plus_HSE06_opening_eV": {"mean": 4.003, "standard_error": 0.052}, "energy_per_cation_from_crystalline_oxide_eV": {"mean": 0.179, "standard_error": 0.033}, "single_cells_shifts_V": [-1.29, -0.4, -0.98, -0.22, -0.11, 0.98, 0.77, -1.87, 1.56, -0.08, -1.07, -0.14, -1.26, -0.29, 1.15, 0.83, -0.69, -0.06, 0.32, 2.48, -1.67, -0.19, 0.1, 0.12, -0.56, -0.28, -1.17, -1.28, 0.35, -0.71, -1.32, -0.22, -0.35, 0.1, -1.25, -1.94, 0.29, 0.08, -1.19, 0.42, 0.24, -0.97, -1.21, 1.35, -0.92, 0.99, 0.85, -0.88, -0.05, 0.34, -2.8, -0.31, -0.34, 0.24, 0.47, -1.24, 0.15, 0.33, -0.06, 0.04, -2.47, 0.46, -0.6, -0.35, -0.35, 0.24, -1.56, 0.15, -1.23, 0.2, 1.69, -0.83, 0.29, -0.59, -0.81, -1.72, -0.59, -0.24, -0.96, -0.35, -0.22, -0.54, -0.13, 0.42, 0.28, 0.31, -0.82, -0.34, -0.32, 1.37, 1.41, -0.05, 0.39, -1.87, 0.14, -0.36, -0.67, -1.79, -0.34, 0.47, -0.28, 0.19, -1.12, 0.5, -0.2, 0.55, -0.49, 0.17, -0.4, -0.4, 0.84, 0.68, -0.88, -0.41, -0.92, -0.05, 0.11, 0.34, -0.72, -1.23, -0.39, -0.56, -0.37], "report": "Means over 123 cells, each ± its standard error. Learned potentials melted, quenched and relaxed them, and r²SCAN relaxed their middles further.\nLeft out: 5 because the gap was under 0.2 eV.\nThreshold shift from the blank: −0.26 ± 0.08 V. Single cells scatter by 0.85 V, with quartiles of −0.82, −0.28 and +0.26 V.\nThat is a dipole of −0.10 ± 0.03 D for each added cation, counted positive where the hafnia's side is positive.\nFrom the stack with no layer, the shift would be +0.01 ± 0.08 V. The check against measurements didn't settle which zero is better. The two zeros give opposite signs here.\nFormal ionic charges on the same atoms, with no electronic screening, would give −1.16 ± 0.38 V from the blank.\nIn 4 of the cells, HSE06 at fixed atoms moves the shift by −0.06 ± 0.02 V. That isn't included.\nNo measured shift was compared for Nb.\nNo measured shift was compared for Sn.\nNb: effective coordination number 4.7, with Nb–O bonds of 1.92 Å. Of its oxygens, 21% also bind Si and 57% Hf. Its depths have a standard deviation of 1.8 Å.\nSn: effective coordination number 4.8, with Sn–O bonds of 2.01 Å. Of its oxygens, 32% also bind Si and 44% Hf. Its depths have a standard deviation of 2.3 Å.\nAgainst the stack with no layer, Si–O–Si bridges change by −0.8 ± 0.2 a cell, and oxygens on just one Si by +1.7 ± 0.4. Against the blank, whose HfO₂ itself opens about two bridges, they change by +1.2 ± 0.2 and −2.4 ± 0.4.\nCells with an O–O bond: 1.\nThickness added to the stack with no layer: +3.21 ± 0.03 Å. The melt was held 3.10 Å taller, by an assumed 42.7 Å³ for each added cation with its oxygen, so this thickness mostly repeats an input.\nGap of the whole slab: 4.00 ± 0.05 eV, against 5.09 in the blank. It is r²SCAN's mean of 2.92 eV, plus the 1.08 eV that HSE06 adds in 4 of the cells.\nIn r²SCAN the highest filled state lies 95% on O, with 36% in the two unmelted outer layers. In r²SCAN the lowest empty state lies 50% on Nb, 37% on O, 9% on Sn, with 1% in the two unmelted outer layers. A state's shares are as our DFT code divides it among the atoms, and another division would give other shares.\nEnergy to take in a cation from Nb₂O₅ (space group 15, relaxed in r²SCAN in VASP) and SnO₂ (space group 136, relaxed in r²SCAN in VASP): +0.18 ± 0.03 eV. It includes what the fast quench leaves in the glass.\nr²SCAN's root mean square force on the melted atoms was 0.21 eV/Å before it relaxed them. The largest force left in a cell has a median of 0.10 eV/Å, and is at most 2.10.", "run_times": ["melt and quench of 2 cells with the learned potential PET-MAD, 64 runs (171 atoms): 3,361 to 6,929 s each on 4 vCPUs (AMD EPYC, Intel Xeon).", "r²SCAN relaxation in our DFT code, 128 runs (171 atoms): 155 to 892 s each on 16 vCPUs (AMD EPYC, Intel Xeon).", "HSE06 single point in our DFT code, 4 runs (171 atoms): 633 to 824 s each on 16 vCPUs (AMD EPYC, Intel Xeon)."]}